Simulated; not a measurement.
{"fragment": "CH3", "formula": "CH3", "covered_by": "F*, 24 in the cell, or 17.2 a nm²", "face": "Al₃Ta(110)", "about": "Part of a network of reactions for the thermal atomic layer deposition of Al3Ta on itself. The slab was cut from the crystal at rev-vdW-DF2's lattice (a = 3.846, c = 8.550 Å), and is 8.1 Å thick, with its lowest 57% of atoms held and Al outermost. In rev-vdW-DF2 it had the lowest surface energy of 23 endings of 9 low-index faces that aren't polar, each in its smallest cell, at chemical potentials midway between those of the film's equilibria with its two neighbouring solids. In rev-vdW-DF2's tests of this slab with Cl, CO and an adatom, a finer k-mesh than the energies' moved an energy of adsorption by up to 0.01 eV (0.7%), a wider cell (where the site was the same) by 0.01 eV (0.6%), and more held layers by 0.04 eV (2.3%), where the percentages are of those energies' mean size.", "method": "Plane-wave PAW DFT in our DFT code. rev-vdW-DF2 made the structures and vibrations, from starts that learned potentials proposed, and r²SCAN+rVV10, optB88-vdW and RPBE are single points on those structures. optB88-vdW is close kin to rev-vdW-DF2, so their agreement shows little. RPBE has no dispersion, so it binds large fragments too weakly, to the slab and to each other. A star marks what is adsorbed. Energies are electronic, with no zero-point energy unless they say so. PET-MAD ran with D3 dispersion. The slab is Al66Ta18, with its lowest 48 atoms held, in a cell of 1.40 nm² by 25 Å, with a dipole correction. Its k-mesh is 2×2 shifted for structures and 3×3 for energies, which are extrapolated from a Gaussian smearing of 0.2 eV. Each energy had a search for lower electronic states. rev-vdW-DF2's also tested for a magnet, and the other methods have spin only where it found one. In a bond or a structure the slab's atoms are marked (s) and the layer's (l), and z is from the slab's highest atom under the layer alone. Atoms count as bonded within 1.22 times the sum of their covalent radii plus 0.1 Å, and hollows of different stacking aren't told apart. Wavenumbers are with the slab held still, so by the reduced mass the stretch of a bond to one of its atoms is too low, by up to about half where that atom is much the lighter. The layer is held still too, so the stretch of a heavy atom's bond to one of its light atoms can be several times too low. The layer's copies are spectators, and whatever the equation names is added to them. Every structure has that same count, which stay whole on the slab but are arranged anew, and its energy is taken against the layer alone, as its own search arranged it, which needn't be the lowest way. What is added can squeeze the spectators into the rest of a small cell, which can cost more than on a wide face at this coverage. Only a metal atom that is added, bare or in a complex, may bond to spectators, and not if one of its ligands is their like. Any other bond to one counts as another species, and so as another step. Whether such a layer would form, or last at a process's temperature, isn't tested here.", "the_layer_alone_in_rev-vdW-DF2": {"copies_by_their_bonds": {"F to 2 Al": 17, "F to 2 Al and 1 Ta": 3, "F to 3 Al": 2, "F to 1 Al and 1 Ta": 2}, "it_rebuilds_the_face": "It moves atoms of the slab by up to about 1.6 Å."}, "known_errors": ["Against 9 binding energies of H, O and small molecules on Ru, Rh and Ir, derived from measurements, the mean absolute error was 0.33 eV (29% of the mean size) in rev-vdW-DF2, 0.49 (43%) in r²SCAN+rVV10, 0.33 (29%) in optB88-vdW and 0.29 (25%) in RPBE. In rev-vdW-DF2, all of them were too strong. RPBE's error is mostly that of NH₃ and two alkanes, which it binds too weakly or not at all. In rev-vdW-DF2, 7 differences between them of over 0.2 eV (0.61 on average) were 25% off, and 100% had the right sign. So rev-vdW-DF2 missed our pass mark (0.2 eV and 25%, with differences under 50% off and 85% right in sign). Trends between faces are barely tested. No measured case had a halogen, a precursor or a large ligand, or was on Mo or a compound.", "That check is of clean faces. Among spectators only two values were checked, water's binding among O on Ru and CO's barrier to burning among O on Rh (with 0.44 of a layer, against the measured 0.5), and the mean absolute error was 0.18 eV (20% of the mean size) in rev-vdW-DF2, 0.33 (37%) in r²SCAN+rVV10, 0.18 (21%) in optB88-vdW and 0.27 (30%) in RPBE. These are too few for a pass.", "A lower arrangement may exist. A fragment that is no step's reactant has seldom had such a start.", "Of 161 random states and tops on covered faces, a search twice as long from another seed found one lower by over 0.1 eV for 29 (18%), by 1.12 eV at most, and only a higher one for 25. It found one for 1 of the 2 that had none.", "In 14 random cases with no spin in the narrower cells, VASP's r²SCAN+rVV10 gave the saddles' heights over their two ends within 0.008 eV of this program's on average (1.0% of their mean size), and 0.04 eV at worst."], "search": "The learned potential PET-MAD relaxed 124 starts, and then 160 changes to the lowest. Some were set aside, as one of the slab's atoms left its site (42 starts). Another learned potential relaxed the lowest again. DFT relaxed 5 of the proposed structures.", "reaction": "CH3(g) → CH3*", "its_energy_eV": {"covered": {"r²SCAN+rVV10": -1.91, "optB88-vdW": -2.23, "RPBE": -1.79, "signs": "agree"}, "clean": {"rev-vdW-DF2": -2.13, "r²SCAN+rVV10": -1.94, "optB88-vdW": -2.14, "RPBE": -1.8}}, "rise_from_the_clean_face_eV": {"r²SCAN+rVV10": 0.02, "optB88-vdW": -0.08, "RPBE": 0.01, "signs": "differ"}, "in_rev-vdW-DF2": {"bonded": "C to 1 Al", "bonded_on_the_clean_face": "C to 1 Al", "bonds_to_the_slab_Å": {"C1–Al(s)": [1.93]}, "own_bonds_Å": {"C1–H2": 1.1, "C1–H3": 1.1, "C1–H4": 1.1}, "bader_charge_e": -0.7, "bader_charges_e": {"C1": -0.72, "H2": 0.01, "H3": 0.01, "H4": 0.01}, "work_function_eV": {"the_layer_alone": 4.84, "with_it": 4.75}, "to_the_nearest_spectators_Å": ["H4–F(l) 2.86", "C1–F(l) 3.00", "C1–F(l) 3.05"], "structure_Å": "C1 0.00 0.00 2.51; H2 0.61 -0.89 2.28; H3 0.52 0.55 3.31; H4 -0.96 -0.35 2.92; Al(s) -0.20 1.08 0.92; F(l) -3.03 -1.05 1.08; F(l) 1.44 1.46 0.31; F(l) -2.00 1.30 0.61"}, "doubts": ["Some of these results are doubtful; see the notes after them."], "notes_on_the_results": {"doubts": ["CH3*, with the layer, moves an atom of the slab by about 1.93 Å, so it doesn't simply lie on the face as that was cut.", "In rev-vdW-DF2 1 of 5 starts of CH3* didn't stay as they were. The lowest of those moved an atom of the surface by 2.3 Å, 0.12 eV below the given state, which may be short-lived.", "The layer itself may not last. In rev-vdW-DF2 a structure of it in which one of the slab's atoms left its site lay 0.58 eV lower, and was set aside."]}, "run_times": ["a search for a fragment's layers with the learned potential PET-MAD (114 atoms): 6,255 s on 16 vCPUs (AMD EPYC).", "anneals by molecular dynamics, and relaxations with a learned potential, and not DFT (108 atoms): 144 s on one shared H100.", "relaxations with a learned potential, and not DFT, 2 runs (108 to 112 atoms): 2 s each on one shared H100.", "rev-vdW-DF2 relaxation of a slab in our DFT code, 10 runs (108 to 112 atoms): 128 to 723 s each on 16 vCPUs (AMD EPYC, Intel Xeon).", "rev-vdW-DF2 single point on a slab in our DFT code, with a search for lower electronic states, 6 runs (108 to 112 atoms): 27 to 847 s each on 16 vCPUs (AMD EPYC, Intel Xeon).", "a search for a fragment's poses with the learned potential PET-MAD (88 atoms): 122 s on 16 vCPUs (Intel Xeon).", "a search for a fragment's poses among spectators with the learned potential PET-MAD (112 atoms): 2,730 s on 16 vCPUs (Intel Xeon).", "r²SCAN+rVV10 single point on a slab in our DFT code, with a search for lower electronic states, 3 runs (108 to 112 atoms): 204 to 378 s each on 16 vCPUs (AMD EPYC, Intel Xeon).", "optB88-vdW single point on a slab in our DFT code, with a search for lower electronic states, 3 runs (108 to 112 atoms): 67 to 129 s each on 16 vCPUs (Intel Xeon).", "RPBE single point on a slab in our DFT code, with a search for lower electronic states, 3 runs (108 to 112 atoms): 40 to 44 s each on 16 vCPUs (AMD EPYC).", "rev-vdW-DF2 force constants of an adsorbate by finite differences in our DFT code (112 atoms): 721 s on 16 vCPUs (Intel Xeon)."]}